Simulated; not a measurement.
{"step": "Co(cyclo[CCHCHCHCH])(Cp)* → Co(Cp)* + cyclo[CCHCHCHCH]*", "abbreviations": {"Cp": "cyclopentadienyl, C5H5"}, "face": "CoAl(110)", "about": "Part of a network of reactions for the thermal atomic layer deposition of CoAl on itself. The slab was cut from the crystal at rev-vdW-DF2's lattice (a = 2.839 Å), and is 6.2 Å thick, with its lowest 50% of atoms held and Al and Co outermost. It's the face that NiAl and RhAl have lowest in rev-vdW-DF2, and its surface energy is 5% above that of CoAl's own lowest, (210), at the middle of the film's range of chemical potentials. In rev-vdW-DF2's tests of this slab with Cl, CO and an adatom, a finer k-mesh than the energies' moved an energy of adsorption by up to 0.02 eV (0.8%), a wider cell (where the site was the same) by 0.006 eV (0.3%), and more held layers by 0.04 eV (1.9%), where the percentages are of those energies' mean size. The clean slab has no moment in rev-vdW-DF2, but r²SCAN+rVV10 has a magnetic state that is 41 meV an atom lower, which isn't used.", "method": "Plane-wave PAW DFT in our DFT code. rev-vdW-DF2 made the structures and vibrations, from starts that learned potentials proposed, and r²SCAN+rVV10, optB88-vdW and RPBE are single points on those structures. optB88-vdW is close kin to rev-vdW-DF2, so their agreement shows little, and RPBE has no dispersion, so it binds large fragments too weakly. A star marks what is adsorbed. Each fragment is alone in its cell on a clean face, where a film that grows is crowded and rough. Energies are electronic, with no zero-point energy unless they say so. The slab is Al56Co56, with its lowest 56 atoms held, in a cell of 1.60 nm² by 22.5 Å, with a dipole correction. Its k-mesh is 2×2 shifted for structures and 2×2 shifted for energies, which are extrapolated from a Gaussian smearing of 0.2 eV. Each energy had a search for lower electronic states. rev-vdW-DF2's also tested for a magnet, and the other methods have spin only where it found one. Wavenumbers are with the slab held still, so by the reduced mass the stretch of a bond to one of its atoms is too low, by up to about half where that atom is much the lighter. Reactants and products are each at their lowest found, and apart, from runs that aren't among those timed here. Atoms count as bonded within 1.22 times the sum of their covalent radii plus 0.1 Å, and hollows of different stacking aren't told apart.", "search": "The learned potential PET-MAD began 32 scans, and refined the lowest, which it also tried at 24 other places. Another learned potential climbed from 32 copies of the lowest tops. DFT tried 2 of the lowest paths, and a lower one may exist. Moves between sites and conformers are taken to be faster than the step. One calculator jumped between all these structures, which is the likely cause of any warning on its trajectory's energy.", "known_errors": ["Against 15 barriers of small molecules on Ru, Rh, Ir and NiAl, derived from measurements (three are those of functionals that match molecular beams, one of them RPBE), the mean absolute error was 0.41 eV (46% of the mean size) in rev-vdW-DF2, 0.50 (55%) in r²SCAN+rVV10, 0.35 (39%) in optB88-vdW and 0.16 (18%) in RPBE. On average rev-vdW-DF2 put the 7 from the gas 0.56 eV (77%) too low, the 5 splittings on the surface 0.29 eV (31%) too low and the 3 recombinations 0.28 eV (22%) too high. In rev-vdW-DF2, 29 differences between them of over 0.2 eV (0.87 on average) were 58% off, and 86% had the right sign. So rev-vdW-DF2 missed our pass mark (0.2 eV and 25%, with differences under 50% off and 85% right in sign). RPBE met it. Trends between faces are barely tested. No measured case had a halogen, a precursor or a large ligand, or was on Mo or a silicide.", "In all 26 whole reactions that were checked against tabulated enthalpies (of metal halides, carbonyls and RuO₄), all four methods put the way from the gaseous precursor to the film too far uphill, by a mean 1.6 to 1.9 eV a molecule (47% to 57% of the mean size). Their spread doesn't show this error, and how it's shared among the steps is unknown.", "A random 162 steps were searched again on PET-MAD alone, about three times as hard and from another seed. In rev-vdW-DF2 its top was over 0.1 eV lower (about 14% of a typical barrier) in 24, and that much higher in 11. Only 10 of the lower ones were converged saddles that lead to the products, and those were at most 0.5 eV lower.", "As a test of the program alone, VASP made r²SCAN+rVV10 single points on the same structures for 1099 steps of smaller fragments without spin. Its barriers differed from our DFT code's by a mean 0.004 eV (0.6% of their mean size), and by at most 0.03."], "outcome": "The top is a saddle that was converged on DFT's forces, with a negative curvature along its mode. DFT relaxations from its two sides gave the structures before and after it. Those could stop at 0.05 eV/Å, so either may be a shelf and no true minimum.", "top_above_the_reactants_eV": {"rev-vdW-DF2": 0.9, "r²SCAN+rVV10": 0.95, "optB88-vdW": 0.83, "RPBE": 0.97, "range": "0.14 eV, 15% of their mean size (0.12 eV without RPBE)"}, "reaction_energy_eV": {"rev-vdW-DF2": 0.49, "r²SCAN+rVV10": 0.59, "optB88-vdW": 0.41, "RPBE": 0.37, "range": "0.22 eV, 47% of their mean size (0.18 eV without RPBE)", "signs": "agree"}, "rates": {"about": "By transition-state theory, at kT/h over the highest in free energy of the top and the two sides, with no tunnelling, diffusion or count of equivalent paths. Where two fragments meet, a constant is per site, and is to be multiplied by both coverages. The adsorbate's atoms vibrate harmonically on a rigid slab, with imaginary modes and those under 50 cm⁻¹ raised to that, which understates the entropy of what is loosely bound.", "°C": [200, 300, 400], "forward": {"rev-vdW-DF2_zero_point_change_to_the_top_eV": -0.04, "rev-vdW-DF2_prefactor_over_the_top_at_300_°C_per_s": "1.6e+13", "log10_rate_constant_per_s": {"rev-vdW-DF2": [4.0, 5.6, 6.8], "r²SCAN+rVV10": [3.4, 5.2, 6.4], "optB88-vdW": [4.7, 6.3, 7.3], "RPBE": [3.2, 5.0, 6.2], "range": [1.5, 1.3, 1.1], "range_without_RPBE": [1.3, 1.1, 0.9]}}, "backward": {"rev-vdW-DF2_zero_point_change_to_the_top_eV": 0.0, "rev-vdW-DF2_prefactor_over_the_top_at_300_°C_per_s": "2.8e+12", "log10_rate_constant_per_s": {"rev-vdW-DF2": [8.2, 8.9, 9.5], "r²SCAN+rVV10": [8.6, 9.3, 9.8], "optB88-vdW": [8.0, 8.8, 9.4], "RPBE": [6.1, 7.2, 8.0], "range": [2.5, 2.1, 1.8], "range_without_RPBE": [0.6, 0.5, 0.4]}}}, "in_rev-vdW-DF2": {"apart": {"Co(cyclo[CCHCHCHCH])(Cp)*": "Co to 2 Al and 2 Co; C to 1 Co (×2); C to 1 Al and 1 Co; C to 1 Al", "Co(Cp)*": "Co to 2 Al and 2 Co", "cyclo[CCHCHCHCH]*": "C to 1 Al and 2 Co; C to 1 Co (×2)"}, "along_the_path": {"before": {"eV_against_the_top_on_the_structures_mesh": -0.85, "parting_Co1–C12_Å": 1.89, "bonded": "Co to 1 Al and 2 Co; C to 1 Al; C to 1 Co (×2); C to 1 Al and 1 Co (×2)"}, "top": {"eV_against_the_top_on_the_structures_mesh": 0.0, "parting_Co1–C12_Å": 2.82, "bonded": "Co to 2 Al and 2 Co; C to 1 Al and 2 Co; C to 1 Co (×2)"}, "after": {"eV_against_the_top_on_the_structures_mesh": -0.33, "parting_Co1–C12_Å": 3.62, "bonded": "Co to 2 Al and 2 Co; C to 1 Al and 2 Co; C to 1 Co (×2)"}}, "at_the_top": {"bonds_to_the_slab_Å": {"Co1–Co(s)": [2.42, 2.42], "Co1–Al(s)": [2.5, 2.88], "C12–Al(s)": [1.99], "C12–Co(s)": [2.34, 2.35], "C13–Co(s)": [2.08], "C19–Co(s)": [2.08]}, "own_bonds_Å": {"Co1–C2": 2.08, "Co1–C4": 2.08, "C2–C4": 1.43, "Co1–C6": 2.08, "C4–C6": 1.43, "Co1–C8": 2.04, "C6–C8": 1.43, "Co1–C10": 2.05, "C2–C10": 1.42, "C8–C10": 1.45, "C12–C13": 1.47, "C13–C15": 1.46, "C15–C17": 1.38, "C12–C19": 1.47, "C17–C19": 1.46}, "bader_charge_e": -1.03, "bader_charges_e": {"Co1": 0.21, "C2": -0.09, "C4": -0.09, "C6": -0.09, "C8": -0.12, "C10": -0.1, "C12": -0.7, "C13": -0.16, "C15": -0.09, "C17": -0.1, "C19": -0.16}, "work_function_eV": {"clean": 5.01, "with_it": 4.4}, "d_band_centre_of_the_bonded_atoms_when_clean_eV": -0.72, "largest_move_of_a_slab_atom_Å": 0.13, "wavenumbers_cm-1": "128i 34 57 81 87 104 113 135 147 183 273 329 343 349 396 555 559 569 583 697 712 741 793 795 796 800 803 808 843 872 886 892 973 979 982 999 1028 1037 1043 1073 1097 1104 1233 1242 1250 1320 1331 1338 1390 1410 1449 3039 3042 3093 3111 3112 3129 3137 3145 3152", "structure_Å": "Co1 0.00 0.00 1.77; C2 0.96 0.56 3.53; H3 2.03 0.73 3.63; C4 0.29 -0.69 3.72; H5 0.77 -1.63 3.98; C6 -1.10 -0.51 3.46; H7 -1.87 -1.27 3.50; C8 -1.29 0.86 3.09; H9 -2.24 1.33 2.85; C10 -0.01 1.52 3.14; H11 0.17 2.57 2.93; C12 1.61 -2.30 1.50; C13 3.00 -2.23 1.96; H14 3.46 -1.30 2.29; C15 3.28 -3.48 2.68; H16 4.24 -3.72 3.14; C17 2.16 -4.27 2.67; H18 2.07 -5.26 3.13; C19 1.08 -3.59 1.95; H20 0.04 -3.72 2.28; Al(s) -1.34 1.87 0.04; Al(s) 0.94 -1.34 -0.11; Co(s) 0.98 1.08 -0.15; Co(s) -1.37 -0.58 -0.15; Co(s) 1.00 -3.90 -0.10; Co(s) 3.32 -2.25 -0.10"}}, "notes": ["Whatever has over nine atoms other than H is in a wider cell than the rest. Each energy is taken against its own cell's clean slab."], "doubts": ["Some of these results are doubtful; see the notes after them."], "notes_on_the_results": {"doubts": ["Co(cyclo[CCHCHCHCH])(Cp)* has a moment, but r²SCAN+rVV10 would make the whole slab a magnet. So that method ran without spin, and its energy includes rev-vdW-DF2's change with spin, of -0.06 eV.", "Co(cyclo[CCHCHCHCH])(Cp)* has a moment in RPBE that differs from rev-vdW-DF2's by over 2 μB, so that energy may include the slab's own magnetism.", "Co(cyclo[CCHCHCHCH])(Cp)* has a ring that lies on the slab, and holds its Co by only one carbon, so it's well on the way to splitting.", "Co(Cp)* has a moment, but r²SCAN+rVV10 would make the whole slab a magnet. So that method ran without spin, and its energy includes rev-vdW-DF2's change with spin, of -0.06 eV.", "Co(Cp)* has a moment in RPBE that differs from rev-vdW-DF2's by over 2 μB, so that energy may include the slab's own magnetism.", "The top had the program's warning on its electronic state: unconfirmed state."]}, "run_times": ["a search for a fragment's poses with the learned potential PET-MAD (132 atoms): 1,351 s on 16 vCPUs (AMD EPYC).", "a search for a step's saddles with the learned potential PET-MAD (132 atoms): 1,737 s on 16 vCPUs (AMD EPYC).", "rev-vdW-DF2 search for a saddle and its ends in our DFT code, with the learned potential PET-MAD choosing the steps (132 atoms): 5,992 s on 16 vCPUs (AMD EPYC).", "rev-vdW-DF2 relaxation of a slab in our DFT code (112 atoms): 90 s on 16 vCPUs (AMD EPYC).", "rev-vdW-DF2 single point on a slab in our DFT code, with a search for lower electronic states, 3 runs (112 to 132 atoms): 47 to 2,752 s each on 16 vCPUs (AMD EPYC, Intel Xeon).", "r²SCAN+rVV10 single point on a slab in our DFT code, with a search for lower electronic states, 2 runs (112 to 132 atoms): 205 to 213 s each on 16 vCPUs (AMD EPYC).", "optB88-vdW single point on a slab in our DFT code, with a search for lower electronic states, 2 runs (112 to 132 atoms): 61 to 67 s each on 16 vCPUs (AMD EPYC).", "RPBE single point on a slab in our DFT code, with a search for lower electronic states, 2 runs (112 to 132 atoms): 71 to 95 s each on 16 vCPUs (AMD EPYC).", "searches for saddles and their ends with a learned potential, and not DFT (132 atoms): 29 s on one shared H100.", "rev-vdW-DF2 force constants of an adsorbate by finite differences in our DFT code, 4 runs (132 atoms): 1,776 to 2,734 s each on 16 vCPUs (AMD EPYC)."]}